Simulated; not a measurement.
{"formula": "EuZnSi", "space_group": "P6_3/mmc", "property": "relaxed structure and formation energy", "method": {"name": "r²SCAN", "program": "dft", "known_error": "On alloys and other crystals with few anions or none in our tests, it missed measured formation enthalpies by 0.05 eV per atom and volumes by 1.5% on average. Its competing phases and elements may have used one too. Put on one zero, their energies agreed within 0.13 meV per atom in nine of ten, but about one magnetic run in fifty ended in another state."}, "notes": ["A learned potential took the relaxation's first steps, and DFT finished it. No distortion of lower symmetry was looked for, except any that an order of spins or orbitals brings, so the crystal may be unstable against one.", "The hull is built from a list of measured and predicted phases of these elements, in the same method. Most of those were relaxed by a learned potential and then loosely by DFT, which in a few left the potential's cell as it was.", "The states at the Fermi level are averaged over about 0.1 eV.", "r²SCAN puts Eu's filled 4f levels too high, which narrows the gap of a compound of divalent Eu or closes it, and its volume can be 5% too small.", "r²SCAN can choose the wrong magnetic order in a metal."], "structure": {"cell": {"a": 4.208, "c": 8.608}, "sites": [["Eu", "2a", 0, 0, 0], ["Zn", "2c", "1/3", "2/3", 0.25], ["Si", "2d", "1/3", "2/3", 0.75]], "relaxed_in": "r²SCAN", "before_relaxation": {"source": "a measured one from the Crystallography Open Database", "space_group": "P6_3/mmc", "cell": {"a": 4.302, "c": 8.616}, "sites": [["Eu", "2a", 0, 0, 0], ["Zn", "2c", "1/3", "2/3", 0.25], ["Si", "2d", "1/3", "2/3", 0.75]]}}, "values": {"formation_energy_eV_per_atom": -0.58, "energy_above_hull_meV_per_atom": 0, "cohesive_energy_eV_per_atom": 3.35, "band_gap_eV": 0.0, "states_at_fermi_level_per_eV_per_atom": 0.65, "unenhanced_sommerfeld_coefficient_mJ_per_K2_per_mol_of_atoms": 1.52, "density_g_per_cm3": 6.17, "volume_Å3_per_atom": 22.0, "magnetic_order": "ferromagnetic", "kind_of_order_is_decided_in_this_method": true, "net_moment_μB_per_formula_unit": 7.03, "dimensions_of_bonding": 3, "is_polar": false, "nearest_neighbours_Å": {"Zn–Si": 2.43, "Eu–Zn": 3.25}, "neighbours": {"Eu": "6 Zn at 3.25 Å and 6 Si at 3.25 Å", "Zn": "3 Si at 2.43 Å and 6 Eu at 3.25 Å", "Si": "3 Zn at 2.43 Å and 6 Eu at 3.25 Å"}, "lowest_mixture_of_other_formulas": [{"formula": "Eu3Zn4Si4", "space_group": "Immm", "share_of_atoms": 0.407, "formation_energy_eV_per_atom": -0.521, "structure_is_by_analogy": true}, {"formula": "EuSi", "space_group": "Cmcm", "share_of_atoms": 0.37, "formation_energy_eV_per_atom": -0.677, "structure_is_from": "the Materials Project"}, {"formula": "EuZn5", "space_group": "P6/mmm", "share_of_atoms": 0.222, "formation_energy_eV_per_atom": -0.29, "structure_is_from": "the Materials Project"}], "energy_above_that_mixture_meV_per_atom": -53}, "measured": ["Measured at an unlisted temperature: a = 4.302 Å and c = 8.616 Å (Merlo et al., Journal of the Less-Common Metals 171, 329, 1991; COD 1527808). The relaxed volume is 4.4% smaller.", "Measured: volume 23.02 Å³/atom (diffraction)."], "notes_on_the_results": {"notes": ["The formation energy is relative to distorted bcc Eu (antiferromagnetic in r²SCAN), hcp Zn and diamond Si.", "Learned potentials relaxed some other structures of this formula and put them higher, and DFT didn't calculate them, so one may still be lower. The nearest are in space groups P-6m2 and Pnma, and are estimated to lie about 20 and 40 meV per atom higher.", "The relaxed crystal is itself among the listed phases, one from the Materials Project, and the Materials Project or the COD lists a sample in its space group."]}, "run_times": {"relaxation_and_ground_state": ["r²SCAN single point, 7 runs (spin-polarised): from 5 s (6 atoms, 108 k-points) to 29 s (6 atoms, 864 k-points) on 4 vCPUs, summing to 2.0 min.", "r²SCAN single point, 8 runs (spin-polarised): from 8 s (12 atoms, 250 k-points, light settings) to 24 s (24 atoms, 180 k-points, light settings) on 16 vCPUs (AMD EPYC), summing to 2.1 min.", "r²SCAN relaxation, 3 runs (spin-polarised, 5 steps): from 6 s (6 atoms, 405 k-points) to 23 s (12 atoms, 432 k-points) on 16 vCPUs (AMD EPYC), summing to 46 s.", "r²SCAN single point with band energies (6 atoms, 864 k-points, bands at 158 k-points, spin-polarised): 13 s on 16 vCPUs (AMD EPYC).", "Together these used 57 vCPU-minutes."]}}